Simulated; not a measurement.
{"formula": "AgCr2Te4", "space_group": "Fd-3m", "property": "Bader charges", "method": {"name": "r²SCAN+rVV10, with Bader's analysis of the density", "program": "our DFT code", "known_error": "In our tests on over 100 crystals, our DFT code's and VASP's mean charges of an element differed by 0.01 e in the median, and by about 0.3 e at most, in perchlorates, where our DFT code's match a calculation with all the electrons."}, "notes": ["A Bader charge is not an oxidation state: in a salt it's usually smaller, and in an alloy it also counts how the atoms share the space.", "Our own script averages the atoms' charges, and gives any maximum of the density on a bond between two like atoms of a non-metal or metalloid to those atoms.", "Electrons between the atoms, as in an electride, count as an atom's unless the density has a maximum there.", "The values leave out spin–orbit coupling.", "The remaining notes are on the crystal's structure and ground state.", "r²SCAN+rVV10 can give a metal moments that are too large, or that the real one lacks, and can choose the wrong order."], "structure": {"origin_choice": 2, "cell": {"a": 11.422}, "sites": [["Ag", "8a", 0.125, 0.125, 0.125], ["Cr", "16d", 0.5, 0.5, 0.5], ["Te", "32e", 0.2618, 0.2618, 0.2618]], "relaxed_in": "r²SCAN+rVV10", "starting_structure": "a measured one from the Crystallography Open Database"}, "values": {"mean_charges_e": {"Ag": 0.12, "Cr": 0.98, "Te": -0.52}, "mean_basin_volumes_Å3": {"Ag": 24.3, "Cr": 12.3, "Te": 34.3}}, "ground_state": {"method": "r²SCAN+rVV10", "program": "our DFT code", "energy_above_hull_meV_per_atom": 0, "magnetic_order": "ferromagnetic"}, "notes_on_the_results": {"notes": ["The remaining notes are on the crystal's structure and ground state.", "Spin–orbit coupling takes the ground state's density of states at the Fermi level from 0.37 to 0.29 per eV per atom."]}, "run_times": {"this_property": ["Our DFT code, r²SCAN+rVV10 single point with Bader charges (14 atoms, 6×6×6 k-mesh, spin-polarised): 37 s on 16 vCPUs (AMD EPYC)."]}}